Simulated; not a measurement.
{"formula": "Sc4PdGa3", "space_group": "Pmm2", "property": "relaxed structure and formation energy", "method": {"name": "r²SCAN", "program": "dft", "known_error": "On alloys and other crystals with few anions or none in our tests, it missed measured formation enthalpies by 0.05 eV per atom and volumes by 1.5% on average. Its competing phases and elements may have used any of our builds. Put on one zero, their energies agreed within 0.13 meV per atom in nine of ten, but about one magnetic run in fifty ended in another state."}, "notes": ["A learned potential took the relaxation's first steps, and DFT finished it. No distortion of lower symmetry was looked for, except any that an order of spins or orbitals brings, so the crystal may be unstable against one.", "The hull is built from a list of measured and predicted phases of these elements, in the same method. Most of those were relaxed by a learned potential and then loosely by DFT, which in a few left the potential's cell as it was.", "In our tests the cohesive energies of 22 transition metals missed by 0.4 eV per atom on average, and a compound carries its elements' errors in proportion.", "The states at the Fermi level are averaged over about 0.1 eV.", "A label such as Sc1 counts that element's sites, in the structure's order.", "The formation energy is relative to hcp Sc (ferromagnetic in r²SCAN, unlike the real metal; the moments lower that metal by about 40 meV per Sc atom), fcc Pd (ferromagnetic in r²SCAN, unlike the real metal; the moments lower that metal by about 10 meV per Pd atom) and α-Ga."], "values": {"formation_energy_eV_per_atom": -0.717, "energy_above_hull_meV_per_atom": 22, "cohesive_energy_eV_per_atom": 4.31, "band_gap_eV": 0.0, "states_at_fermi_level_per_eV_per_atom": 0.6, "unenhanced_sommerfeld_coefficient_mJ_per_K2_per_mol_of_atoms": 1.41, "density_g_per_cm3": 5.33, "volume_Å3_per_atom": 19.31, "magnetic_order": "none", "dimensions_of_bonding": 3, "is_polar": true, "nearest_neighbours_Å": {"Ga–Ga": 2.65, "Pd–Ga": 2.7, "Sc–Pd": 2.78, "Sc–Ga": 2.79}, "neighbours": {"Sc1": "1 Pd at 2.78 Å, 6 Ga (4 at 2.85 and 2 at 2.99 Å) and 6 Sc (4 at 3.46 and 2 at 3.51 Å)", "Sc2": "7 Ga (1 at 2.79, 4 at 2.85 and 2 at 2.97 Å) and 6 Sc (2 at 3.51 and 4 at 3.52 Å)", "Sc3": "5 Ga (4 at 2.80 and 1 at 2.99 Å), 2 Pd at 2.88 Å and 8 Sc (2 at 3.51, 4 at 3.52 and 2 at 3.61 Å)", "Sc4": "4 Pd at 2.81 Å, 3 Ga (1 at 2.93 and 2 at 2.94 Å) and 8 Sc (4 at 3.46, 2 at 3.51 and 2 at 3.61 Å)", "Pd": "2 Ga at 2.70 Å and 7 Sc (1 at 2.78, 4 at 2.81 and 2 at 2.88 Å)", "Ga1": "2 Pd at 2.70 Å and 7 Sc (1 at 2.79, 4 at 2.80 and 2 at 2.94 Å)", "Ga2 and Ga3": "2 Ga at 2.65 Å and 7 Sc at 2.85 to 2.99 Å"}, "shortest_distances_of_other_pairs_Å": {"Pd–Pd": 3.51}, "lowest_mixture_of_other_formulas": [{"formula": "ScGa", "space_group": "Cmcm", "share_of_atoms": 0.667, "formation_energy_eV_per_atom": -0.683, "structure_is_from": "the Materials Project"}, {"formula": "Sc4Pd3Ga", "space_group": "R-3m", "share_of_atoms": 0.333, "formation_energy_eV_per_atom": -0.851, "structure_is_from": "Alexandria"}], "energy_above_that_mixture_meV_per_atom": 22}, "structure": {"cell": {"a": 3.513, "b": 4.195, "c": 10.48}, "sites": [["Sc", "1a", 0, 0, 0], ["Sc", "1b", 0, 0.5, 0.3056], ["Sc", "1c", 0.5, 0, 0.5166], ["Sc", "1d", 0.5, 0.5, 0.7975], ["Pd", "1a", 0, 0, 0.7346], ["Ga", "1b", 0, 0.5, 0.5722], ["Ga", "1c", 0.5, 0, 0.2312], ["Ga", "1d", 0.5, 0.5, 0.0774]], "relaxed_in": "r²SCAN", "before_relaxation": {"source": "a calculated one from the Alexandria database", "space_group": "Pmm2", "cell": {"a": 3.479, "b": 4.253, "c": 10.552}, "sites": [["Sc", "1a", 0, 0, 0], ["Sc", "1b", 0, 0.5, 0.308], ["Sc", "1c", 0.5, 0, 0.5151], ["Sc", "1d", 0.5, 0.5, 0.8], ["Pd", "1a", 0, 0, 0.7349], ["Ga", "1b", 0, 0.5, 0.5739], ["Ga", "1c", 0.5, 0, 0.2334], ["Ga", "1d", 0.5, 0.5, 0.0773]]}}, "notes_on_the_results": {"notes": ["Another structure of this formula, one from Alexandria in space group P4/mmm, lies 4 meV per atom above the crystal, which counts as a tie, and its volume is about 4% smaller.", "No lower state came from starting with parallel or opposed spins."]}, "run_times": {"relaxation_and_ground_state": ["The learned potential PET-MAD, first guess at the structure, which DFT may not use (8 atoms): 9 s on 4 vCPUs (AMD EPYC).", "r²SCAN single point, 10 runs (8 atoms): from 11 s (210 k-points, light settings) to 38 s (210 k-points, spin-polarised, light settings) on 4 vCPUs, summing to 4.2 min.", "r²SCAN single point, 2 runs (16 atoms, 100 k-points, spin-polarised, light settings): 23 to 38 s each on 16 vCPUs (AMD EPYC).", "r²SCAN relaxation, 2 runs (8 atoms): 13 s (252 k-points, 6 steps) and 19 s (560 k-points, 5 steps) on 16 vCPUs (AMD EPYC).", "r²SCAN single point with band energies (8 atoms, 294 k-points, bands at 270 k-points): 15 s on 16 vCPUs (AMD EPYC).", "Together these used 46 vCPU-minutes."]}}